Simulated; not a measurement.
{"formula": "MgPd", "space_group": "Pm-3m", "property": "surface energy and work function", "of": {"face": "(1 0 0)", "termination": "half a plane of Pd, with Mg at 1.58 Å beneath it as cut"}, "method": {"name": "r²SCAN on a slab", "program": "dft", "known_error": "In our r²SCAN tests, work functions were 0.2 eV too low on average and up to 0.7 (37 faces of 16 crystals), and five elements' mean surface energies within 21% of measurement; compounds' are untested."}, "notes": ["The surface stress is rough: in our test on one face of a metal, it went from 0.8 to 1.9 N/m with the mesh and the thickness.", "The cut leaves half of one plane on each side, and a face that ends in a whole plane can have very different values.", "The cut breaks 40.2 Mg–Pd (2.73 Å), 20.1 Pd–Pd (3.15 Å) and 10.0 Mg–Mg (3.15 Å) bonds per nm², for the two new faces together.", "The slab is bare and stoichiometric. A learned potential (PET-OMat) chose its cut and starting positions, from which r²SCAN relaxed it. A reconstruction may have been missed, and no other thickness was tried."], "structure": {"cell": {"a": 3.155}, "sites": [["Mg", "1a", 0, 0, 0], ["Pd", "1b", 0.5, 0.5, 0.5]], "relaxed_in": "r²SCAN", "starting_structure": "a measured one from the Crystallography Open Database", "slab": {"atoms": 20, "thickness_A": 15.8, "surface_cell": {"a": 3.15, "b": 6.31, "gamma": 90.0}}}, "values": {"surface_energy_J_per_m2": 1.6, "work_function_eV": 4.09, "tensile_surface_stress_averaged_over_directions_N_per_m": 0.9, "outer_atoms_move_out_from_slab_middle_A": {"Pd": -0.19}}, "ground_state": {"method": "r²SCAN", "program": "dft", "energy_above_hull_meV_per_atom": 0, "magnetic_order": "none"}, "notes_on_the_results": {"notes": ["Another cut of this face gives 1.58 J/m², as the mean of its two sides."]}, "run_times": {"this_property": ["The learned potential PET-OMat, first guess at the structure, which DFT may not use (2 atoms): 9 s on 4 vCPUs (AMD EPYC).", "The learned potential PET-OMat, screening and relaxations of candidate slabs, 3 runs (at most 112 atoms): from 23 s (1 face) to 43 s (7 faces) on 16 vCPUs, summing to 89 s.", "r²SCAN relaxation in a fixed cell (14 atoms, 108 k-points, cell with vacuum, 4 steps): 28 s on 4 vCPUs (Intel Xeon 6975P-C).", "r²SCAN single point, 3 runs: from 15 s (2 atoms, 7,020 k-points) to 69 s (4 atoms, 3,276 k-points) on 4 vCPUs, summing to 2.0 min.", "r²SCAN relaxation in a fixed cell, 4 runs (cell with vacuum, 4 steps): from 8 s (10 atoms, 144 k-points) to 27 s (36 atoms, 45 k-points) on 16 vCPUs (AMD EPYC), summing to 58 s.", "r²SCAN single point, 4 runs: from 14 s (2 atoms, 6,804 k-points) to 56 s (2 atoms, 6,084 k-points) on 4 vCPUs (Intel Xeon), summing to 2.3 min.", "r²SCAN single point, 3 runs (cell with vacuum): from 9 s (18 atoms, 169 k-points) to 57 s (36 atoms, 91 k-points) on 16 vCPUs, summing to 82 s.", "Together these used 81 vCPU-minutes.", "These runs were for 5 cuts of its faces together."]}}